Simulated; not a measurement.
{"formula": "AlO(OH)", "space_group": "Pmn2_1", "property": "relaxed structure and ground state", "method": {"name": "vdW-DF3-opt2", "program": "VASP 6.6.1", "in_general": "The crystal is relaxed with density functional theory in VASP, a plane-wave PAW code, using vdW-DF3-opt2, a nonlocal van der Waals functional, with spin. DFT starts from a learned potential's guess (PET-MAD or PET-OMat) where that lies near the starting structure, and from the starting structure too where the guess goes far. A few collinear magnetic orders are tried wherever a moment survives, and the relaxation keeps the starting symmetry unless such an order lowers it. All this is at 0 K, for perfectly ordered crystals, without zero-point energy, spin–orbit coupling or a Hubbard U. VASP gives the energies, forces and stresses, and our own optimiser moves the atoms and the cell, with the stress corrected for the finite cutoff."}, "structure": {"cell": {"a": 2.848, "b": 4.227, "c": 4.732}, "sites": [["Al", "2a", 0, 0.227, 0], ["O", "2a", 0, 0.0029, 0.3433], ["O", "2a", 0, 0.4984, 0.6457], ["H", "2a", 0, 0.2986, 0.5154]], "relaxed_in": "vdW-DF3-opt2", "starting_structure": "a measured one from the Crystallography Open Database", "before_relaxation": {"space_group": "Pmn2_1", "cell": {"a": 2.832, "b": 4.224, "c": 4.712}, "sites": [["Al", "2a", 0, 0.2251, 0], ["O", "2a", 0, 0.0013, 0.344], ["O", "2a", 0, 0.5008, 0.647], ["H", "2a", 0, 0.3002, 0.5166]]}}, "values": {"volume_Å3_per_atom": 7.12, "density_g_per_cm3": 3.5, "formation_energy_eV_per_atom": -2.454, "band_gap_eV": 5.94, "least_direct_gap_eV": 5.94, "magnetic_order": "none"}, "measured": ["Measured at an unlisted temperature: a = 2.832 Å, b = 4.224 Å and c = 4.712 Å (Komatsu et al., Physics and Chemistry of Minerals 38, 727, 2011; COD 1544547). That crystal was made under high pressure. The relaxed volume is 1.1% larger. In the measured cell, the relaxed fractional coordinates put every atom within 0.01 Å of its measured place."], "notes_on_the_results": {"notes": ["Relaxed AlO(OH): space group Pmn2_1, 8 atoms in the primitive cell, 7.12 Å³ per atom, 3.50 g/cm³", "Neighbours: Al has 6 O (3 at 1.88, 2 at 1.96 and 1 at 2.03 Å) [AlO₆ octahedron, angles 84 to 99°]. O1 has 1 H at 1.49 Å on another atom and 3 Al at 1.88 Å. O2 has 1 H at 1.05 Å and 3 Al (2 at 1.96 and 1 at 2.03 Å). H has 1 O at 1.05 Å, and faces 1 O at 1.49 Å (O–H···O 177°). The shortest Al–Al distance is 2.85 Å.", "Formation energy: −2.454 eV per atom, from fcc Al (space group Fm-3m), O₂ molecules and H₂ molecules.", "Magnetism: no moments survive from a start with parallel spins.", "Band gap (vdW-DF3-opt2): 5.94 eV, direct, at Γ."]}, "run_times": {"this_calculation": ["VASP, vdW-DF3-opt2 single point, 2 runs (8 atoms): 16 s (90 k-points, spin-polarised, light settings) and 21 s (350 k-points) on 16 vCPUs (Intel Xeon).", "The learned potential PET-OMat, finite-difference Hessian to precondition DFT's relaxation (8 atoms): 12 s on 4 vCPUs (AMD EPYC).", "VASP, vdW-DF3-opt2 relaxation (8 atoms, 90 k-points, 4 steps): 45 s on 16 vCPUs (Intel Xeon).", "VASP, vdW-DF3-opt2 single point with band energies (8 atoms, 144 k-points, bands at 180 k-points): 34 s on 16 vCPUs (Intel Xeon).", "Together these used 32 vCPU-minutes."]}}